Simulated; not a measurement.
{"material": "P6/mmm YGa₂(11-20) on R-3m Pt₂Te₃(0001)", "family": "joints between two conductors", "design": {"substrate": "Pt2Te3", "film": "YGa2", "fit": 1}, "method": "One abrupt interface between two stoichiometric slabs in vacuum, at 0 K, with the film strained to the substrate. Indices are on the axes of each space group's standard setting. Each crystal was relaxed beforehand in r²SCAN+rVV10 in VASP. The learned potential PET-MAD ranked its faces and endings, and with D3 chose the arrangement, and but for magnetic metals and some other magnets set the film's thinning and inner displacements and each slab's far face, which DFT holds as they are. r²SCAN+rVV10 in our DFT code (PAW, 480 eV, dipole correction) relaxed up to 6 Å on each side of the interface, and the same atoms of each slab alone, for up to three pairs of endings. The values are those of the pair with the highest work of separation less the cost of its two cuts, which is the potential's less what the bare slabs gain in DFT.", "check_against_measurements": {"summary": "The works were compared with published values for 30 pairs. The 6 pairs of solid elements, whose values rest on estimated surface energies, were 0.27 J/m² off (root mean square), but the 24 of a metal on a carbide, nitride or boride, mostly measured as liquid drops and then raised by 28% (the median by which the solid metals' calculated surface energies exceed their liquids' measured surface tensions), were 1.3 J/m² too high on average, and their differences hardly beat predicting none (1.15 against 1.26 J/m²). The work functions of 41 faces, nearly all of elements, were 0.31 eV off, and 0.11 eV too low on average. Works between other compounds, and the distance, are unchecked. About a fifth of the library was added after this comparison: most of its magnets, ordered alloys and semimetals, every crystal of over 24 atoms, and those with Pr, Nd or a noble gas.", "properties": {"work of separation": {"bar": "missed, with an error in a change of 1.18 J/m², against a bar of 0.45 and 1.44 for predicting no change", "least_change_taken_as_resolved": "1.45 J/m²"}, "contact potential": {"bar": "missed, with an error in a change of 0.41 eV, against a bar of 0.30 and 0.82 for predicting no change", "least_change_taken_as_resolved": "0.45 eV"}}}, "warnings": ["Nothing tests how far the two crystals would react in time, or whether this interface could be grown. Other faces, endings or oxygen contents can give very different values."], "substrate": {"formula": "Pt2Te3", "space_group": "R-3m", "lattice_lengths_A": [4.014, 4.014, 51.778], "face": "(0001)", "cells_in_the_ending": 1, "outer_planes_before_relaxing": "Te, Pt at 1.4 Å, Te at 2.7 Å", "on_the_relaxed_bare_face": "each element's outermost atom lies at a depth of 0.0 Å for Te and 1.4 Å for Pt", "bare_work_function_eV": 4.69}, "film": {"formula": "YGa2", "space_group": "P6/mmm", "lattice_lengths_A": [4.164, 4.164, 4.111], "face": "(11-20)", "cells_in_the_ending": 1, "outer_planes_before_relaxing": "YGa₂, YGa₂ at 2.1 Å", "on_the_relaxed_bare_face": "each element's outermost atom lies at a depth of 0.0 Å for Ga and 0.3 Å for Y", "note": "The lattice lengths are the unstrained crystal's, and the bare levels the strained film's.", "bare_work_function_eV": 4.37}, "fit": "1 cell of YGa₂(11-20) on 2 of Pt₂Te₃(0001), with [0001] along [1-210], in 27.9 Å² and 38 atoms; the film is strained by −2.4% and −3.6% in the plane and +2.0% along its normal", "values": {"work_of_separation_J_per_m2": 1.11, "shortest_distance_across_A": 2.67, "contact_potential_eV": -0.33}, "standard_errors": {}, "definitions": {"work_of_separation_J_per_m2": "The energy to part the interface into two relaxed slabs, with the film still strained.", "shortest_distance_across_A": "The shortest distance between an atom of the substrate and one of the film.", "contact_potential_eV": "The film's work function less the substrate's, on the bare faces that join."}, "search": ["the learned potential PET-MAD, with D3's dispersion, relaxed 32 placings, and has a work of separation of 1.28 J/m² for this one", "Pt₂Te₃ ends, before relaxing and in one cell of its face, in Te, Pt at 1.4 Å, Te at 2.7 Å", "YGa₂ ends, before relaxing and in one cell of its face, in YGa₂, YGa₂ at 2.1 Å"], "other_endings": [], "bonding": "shortest distance across 2.67 Å (Ga–Te, the film's atom first); contacts within 1.17 times their covalent radii and 0.7 Å of both atoms' shortest: Ga–Te 10.8 per nm² at 2.67–3.00 Å, Y–Te 10.8 per nm² at 3.13–3.28 Å, Y–Pt 3.6 per nm² at 3.60 Å", "structure": {"cell_A": [[4.014, 0.0, 0.0], [0.0, 6.952, 0.0], [0.0, 0.0, 40.96]], "symbols": "Te Pt Te Te Pt Pt Te Te Pt Te Te Pt Te Te Pt Pt Te Te Pt Te Y Ga Ga Y Ga Ga Y Ga Ga Y Ga Ga Y Ga Ga Y Ga Ga", "substrate_atoms": 20, "positions_from_the_learned_potential_A": [[4.0, 2.31, 6.51], [2.0, 1.15, 7.91], [4.0, 6.95, 9.28], [0.0, 2.32, 11.98], [2.01, 1.16, 13.19], [2.01, 3.48, 14.66], [4.01, 2.32, 15.86], [1.99, 1.24, 18.45], [4.0, 0.02, 19.82], [3.97, 2.28, 21.33], [2.0, 5.79, 6.51], [4.0, 4.63, 7.91], [2.0, 3.47, 9.28], [2.01, 5.79, 11.98], [0.0, 4.63, 13.19], [4.01, 6.95, 14.66], [2.01, 5.79, 15.86], [0.04, 4.68, 18.49], [2.02, 3.53, 19.88], [2.0, 5.79, 21.29], [1.72, 0.05, 34.15], [3.72, 2.29, 34.45], [3.73, 4.75, 34.44], [1.72, 3.52, 32.12], [3.72, 5.79, 32.14], [3.73, 1.26, 32.14], [1.72, 0.05, 29.99], [3.72, 2.34, 29.97], [3.73, 4.71, 29.97], [1.73, 3.52, 27.83], [3.77, 5.81, 27.83], [3.67, 1.22, 27.85], [1.7, 0.04, 25.8], [3.86, 2.35, 25.73], [3.63, 4.72, 25.67], [1.8, 3.46, 23.59], [3.93, 5.7, 23.43], [3.53, 1.09, 23.69]], "relaxed_positions_A": [[4.0, 2.31, 6.51], [2.0, 1.15, 7.91], [4.0, 6.95, 9.28], [0.0, 2.32, 11.98], [2.01, 1.16, 13.19], [2.01, 3.48, 14.66], [4.01, 2.32, 15.86], [1.97, 1.23, 18.44], [3.98, 0.01, 19.82], [3.95, 2.26, 21.3], [2.0, 5.79, 6.51], [4.0, 4.63, 7.91], [2.0, 3.47, 9.28], [2.01, 5.79, 11.98], [0.0, 4.63, 13.19], [4.01, 6.95, 14.66], [2.01, 5.79, 15.86], [-0.0, 4.67, 18.48], [1.99, 3.52, 19.89], [1.98, 5.8, 21.29], [1.75, 0.02, 34.12], [3.75, 2.26, 34.42], [3.76, 4.73, 34.41], [1.75, 3.5, 32.09], [3.75, 5.77, 32.12], [3.76, 1.24, 32.12], [1.75, 0.02, 29.96], [3.75, 2.32, 29.95], [3.76, 4.69, 29.95], [1.76, 3.5, 27.85], [3.8, 5.79, 27.81], [3.72, 1.21, 27.81], [1.74, 0.04, 25.77], [3.88, 2.36, 25.69], [3.65, 4.7, 25.66], [1.83, 3.46, 23.49], [3.92, 5.69, 23.44], [3.64, 1.09, 23.67]], "largest_force_eV_per_A": 0.017}, "run_times": ["structure search with the learned potential PET-MAD and D3 (38 atoms): 92 s on 16 vCPUs (Intel Xeon).", "r²SCAN+rVV10 relaxation of a slab in our DFT code, 3 runs (18 to 38 atoms): 30 to 98 s each on 16 vCPUs (Intel Xeon).", "r²SCAN+rVV10 single point of a slab in our DFT code, 3 runs (18 to 38 atoms): 33 to 84 s each on 16 vCPUs (Intel Xeon)."]}